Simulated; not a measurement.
{"formula": "NiCu", "space_group": "P4/nmm", "property": "relaxed structure and formation energy", "method": {"name": "r²SCAN", "program": "dft", "known_error": "On magnetic metals in our tests, it missed measured formation enthalpies by 0.08 eV per atom and volumes by 2% on average. Its competing phases and elements may have used one too. Put on one zero, their energies agreed within 0.13 meV per atom in nine of ten, but about one magnetic run in fifty ended in another state."}, "notes": ["A learned potential took the relaxation's first steps, and DFT finished it. No distortion of lower symmetry was looked for, except any that an order of spins or orbitals brings, so the crystal may be unstable against one.", "The hull is built from a list of measured and predicted phases of these elements, in the same method. Most of those were relaxed by a learned potential and then loosely by DFT, which in a few left the potential's cell as it was.", "In our tests the cohesive energies of 22 transition metals missed by 0.4 eV per atom on average, and a compound carries its elements' errors in proportion.", "The states at the Fermi level are averaged over about 0.1 eV.", "The formation energy is relative to ferromagnetic fcc Ni and fcc Cu.", "r²SCAN can give a metal moments that are too large, or that the real one lacks, and can choose the wrong order."], "caution": "Some of these results are doubtful; see the notes after them.", "structure": {"origin_choice": 2, "cell": {"a": 2.489, "c": 7.073}, "sites": [["Ni", "2c", 0.25, 0.25, 0.1176], ["Cu", "2c", 0.25, 0.25, 0.629]], "relaxed_in": "r²SCAN", "before_relaxation": {"source": "a calculated one from the Alexandria database", "space_group": "P4/nmm", "origin_choice": 2, "cell": {"a": 2.512, "c": 7.18}, "sites": [["Ni", "2c", 0.25, 0.25, 0.1187], ["Cu", "2c", 0.25, 0.25, 0.6294]]}}, "values": {"formation_energy_eV_per_atom": 0.03, "energy_above_hull_meV_per_atom": 30, "cohesive_energy_eV_per_atom": 4.24, "band_gap_eV": 0.0, "states_at_fermi_level_per_eV_per_atom": 0.68, "unenhanced_sommerfeld_coefficient_mJ_per_K2_per_mol_of_atoms": 1.6, "density_g_per_cm3": 9.26, "volume_Å3_per_atom": 10.96, "magnetic_order": "ferromagnetic", "kind_of_order_is_decided_in_this_method": false, "net_moment_μB_per_formula_unit": 0.62, "dimensions_of_bonding": 3, "is_polar": false, "nearest_neighbours_Å": {"Ni–Ni": 2.42, "Cu–Cu": 2.49}, "neighbours": {"Ni": "8 Ni (4 at 2.42 and 4 at 2.49 Å) and 4 Cu at 2.51 Å [cuboctahedron]", "Cu": "8 Cu (4 at 2.49 and 4 at 2.54 Å) and 4 Ni at 2.51 Å [cuboctahedron]"}, "lowest_mixture_of_other_formulas": [{"formula": "Cu", "share_of_atoms": 0.5}, {"formula": "Ni", "share_of_atoms": 0.5}], "energy_above_that_mixture_meV_per_atom": 30}, "notes_on_the_results": {"notes": ["Another structure of this formula, one from the Materials Project in space group R-3m, lies 9 meV per atom above the crystal.", "The magnetic order is undecided, since the lowest states are too close to rank with confidence."]}, "run_times": {"relaxation_and_ground_state": ["The learned potential PET-OMat, first guess at the structure, which DFT may not use (4 atoms): 9 s on 4 vCPUs (Intel Xeon).", "r²SCAN single point, 6 runs: from 6 s (4 atoms, 196 k-points, spin-polarised) to 11 s (8 atoms, 484 k-points, spin-polarised, light settings) on 4 vCPUs (AMD EPYC), summing to 47 s.", "r²SCAN single point, 2 runs (spin-polarised): 13 s (8 atoms, 2,352 k-points) and 18 s (16 atoms, 256 k-points, light settings) on 16 vCPUs (AMD EPYC).", "r²SCAN relaxation (4 atoms, 864 k-points, spin-polarised, 4 steps): 13 s on 4 vCPUs (AMD EPYC).", "r²SCAN relaxation (4 atoms, 4,704 k-points, spin-polarised, 4 steps): 15 s on 16 vCPUs (AMD EPYC).", "r²SCAN single point, 4 runs (spin-polarised, light settings): from 23 s (8 atoms, 484 k-points) to 3.6 min (8 atoms, 512 k-points) on 4 vCPUs (AMD EPYC), summing to 5.0 min.", "r²SCAN single point, 4 runs (spin-polarised, light settings): from 13 s (8 atoms, 486 k-points) to 22 s (16 atoms, 256 k-points) on 16 vCPUs (AMD EPYC), summing to 69 s.", "r²SCAN single point with band energies (4 atoms, 4,704 k-points, bands at 433 k-points, spin-polarised): 10 s on 16 vCPUs (AMD EPYC).", "Together these used 58 vCPU-minutes."]}}